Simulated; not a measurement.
{"formula": "Pt9ZnSn2", "space_group": "P4/mmm", "property": "Mössbauer parameters", "of": {"nucleus": "119Sn"}, "method": {"name": "r²SCAN", "program": "dft", "known_error": "In our tests its isomer shifts missed 27 measured ones by 0.12 mm/s on average, and its splittings were typically a quarter off, and too large for tin(II)."}, "notes": ["The parameters are for atoms at rest. Velocities are for the γ ray of 23.87 keV. The splitting has the sign of eQVzz, for the excited level's tabulated quadrupole moment Q of −132 mb (Stone, IAEA, INDC(NDS)-0833, 2021).", "The isomer shift is against CaSnO₃ or SnO₂, from the density at the nucleus by a straight line that is fitted to the measured shifts of 27 sites. How well it ranks similar crystals hasn't been tested.", "Spin–orbit coupling is left out, which can move the gradients at and beside Pt and Sn. In our tests it moved some heavy elements' by next to nothing, and Bi's in Bi₂Se₃ by over half."], "values": {"sites": {"Sn": {"isomer_shift_mm_per_s": 1.45, "quadrupole_splitting_mm_per_s": -0.08, "Vzz_1e21_V_per_m2": 1.0, "asymmetry": 0, "Vzz_axis": "along c"}}}, "structure": {"cell": {"a": 3.983, "c": 11.934}, "sites": [["Pt", "1a", 0, 0, 0], ["Pt", "2e", 0, 0.5, 0.5], ["Pt", "2g", 0, 0, 0.331], ["Pt", "4i", 0, 0.5, 0.1584], ["Zn", "1c", 0.5, 0.5, 0], ["Sn", "2h", 0.5, 0.5, 0.326]], "relaxed_in": "r²SCAN", "starting_structure": "a calculated one from the Alexandria database"}, "ground_state": {"method": "r²SCAN", "program": "dft", "energy_above_hull_meV_per_atom": 0, "magnetic_order": "none"}, "notes_on_the_results": {"notes": ["By Löwdin's projections, Sn's valence shell holds 1.47 s and 2.60 p electrons, of which the p orbital along the axis of Vzz holds 0.87 electrons, and the two across it 0.87 each on average. These counts move charge from anions to cations, so they compare only between sites with like neighbours, and to about 0.03 electron. In our tests an imbalance of under 0.2 electron followed the gradient poorly. In a few test crystals an s electron was worth about +3.6 mm/s of shift, and a p electron −0.4.", "The remaining notes are on the crystal's structure and ground state.", "Spin–orbit coupling takes the ground state's density of states at the Fermi level from 0.58 to 0.44 per eV per atom."]}, "run_times": {"this_property": ["r²SCAN single point with electric field gradients (12 atoms, 972 k-points): 16 s on 16 vCPUs (AMD EPYC).", "r²SCAN single point with electric field gradients (12 atoms, 486 k-points): 33 s on 4 vCPUs (AMD EPYC).", "r²SCAN single point (12 atoms, 486 k-points): 44 s on 4 vCPUs (AMD EPYC).", "Together these used 9.4 vCPU-minutes."]}}